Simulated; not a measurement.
{"formula": "MgMnPd2", "space_group": "I4/mmm", "property": "orbital make-up of the electronic states", "method": {"name": "r²SCAN, with Löwdin's projections of the states", "program": "our DFT code", "known_error": "In our tests on 61 crystals, our DFT code and VASP agreed within 0.05 eV on a centre and 1 point on a share nine times in ten, but another choice of orbitals often changes a share by 10 to 60% of itself, and typically moves a centre by 0.1 eV, or by 0.3 for an early metal's d and 0.7 for a metal's p."}, "notes": ["Our DFT code projects the states on free atoms' orbitals, made orthogonal by Löwdin's method, and our own script averages over energy, so counts and shares are approximate.", "A shell's centre is the mean energy of the middle 80% of its filled states, over all its element's atoms, and its marks are the means around their 10% and 90% points. Its count includes its share of the bonds, so a formally empty shell has one too.", "Energies are from the Fermi level, and states are counted down to −12 eV. A shell may have gaps between its marks, so its centre is a mean and needn't be a level. Weight in a distant band can pull a mark far out, and the centre too.", "Densities of states are of both spins, and are converged to about 5%, except beside narrow peaks and in dips. Those at the Fermi level are averaged over about 0.1 eV, so beside a steep edge they take in its tail.", "The remaining notes are on the crystal's structure and ground state.", "r²SCAN can give a metal moments that are too large, or that the real one lacks, and can choose the wrong order."], "caution": "Some of these results are doubtful; see the notes after them.", "values": {"filled_shells": {"Mn 3d": {"electrons_per_atom": 5.4, "centre_eV": -3.64, "lower_mark_eV": -5.1, "upper_mark_eV": -1.9}, "Pd 4d": {"electrons_per_atom": 9.5, "centre_eV": -3.58, "lower_mark_eV": -5.1, "upper_mark_eV": -2.1}}, "states_at_the_fermi_level_per_eV_per_atom": 0.27, "mean_states_per_eV_per_atom_in_ranges_from_the_fermi_level": {"−1.5 to 0 eV": 0.25, "−0.3 to 0 eV": 0.17, "0 to 0.3 eV": 0.46, "0 to 1.5 eV": 0.6}, "shares_at_the_fermi_level_percent": {"Pd 4d": 19, "Mn 3d": 15, "the rest": 66}, "states_at_the_fermi_level_per_eV_per_atom_of_its_element": {"Mn 3d": 0.16, "Pd 4d": 0.1}}, "structure": {"cell": {"a": 4.223, "c": 6.845}, "sites": [["Mg", "2a", 0, 0, 0], ["Mn", "2b", 0, 0, 0.5], ["Pd", "4d", 0, 0.5, 0.25]], "relaxed_in": "r²SCAN", "starting_structure": "a calculated one from the Alexandria database"}, "ground_state": {"method": "r²SCAN", "program": "our DFT code", "energy_above_hull_meV_per_atom": 30, "magnetic_order": "antiferromagnetic"}, "notes_on_the_results": {"notes": ["Within 1.5 eV of the Fermi level the density of states, per eV and atom and averaged over about 0.1 eV, is highest (0.91) at +1.40 eV. Within 1.5 eV of the Fermi level it is lowest (0.15) at −0.35 eV.", "The rest of the states lies in shells that aren't named, such as most elements' outer s, or in no orbital, as between the atoms. At the Fermi level it is so large that the named shells are a poor description. Most metals' empty p shells aren't projected on, so their neighbours' counts and shares take in part of that weight.", "The remaining notes are on the crystal's structure and ground state.", "The crystal's relaxation began in space group Fm-3m with 4 atoms in the primitive cell, and didn't keep that symmetry.", "Against the structure on which the magnetic orders were first compared, the lowest one's relaxation strains the crystal by up to 9.0%."]}, "run_times": {"this_property": ["Our DFT code, r²SCAN single point with density of states (8 atoms, 405 k-points, 2,560-point k-mesh for the density of states, spin-polarised): 29 s on 16 vCPUs (Intel Xeon)."]}}